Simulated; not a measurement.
{"series": "Capture at the levels of Hf_Ga–O_i in β-Ga₂O₃", "what_changes": "the charge", "about": "These values are gathered from the members' own records, and the series may have further members that aren't given here. A pair of members is compared in the methods that have both. The methods disagree on it if two put it in opposite orders, each by more than any stated margin, and it's otherwise too close to tell if one is within that margin. Signs are counted likewise. A percentage is null where the mean size is within the margin. Agreement between methods doesn't show that they're right.", "quantities": [{"quantity": "the level above the valence band, in eV", "methods_and_checks": ["DFT, in supercells of 120 to 224 sites, with the screened hybrid HSE06, r²SCAN with 1/ε∞ of exact exchange (DD-r²SCAN), the middle-range hybrid HISS and plain r²SCAN. Each has its own band edges and its own curves, along the line between the two charges' minima. A small v is a vacancy. HSE06's levels passed their lab check, missing 55 measured ones, mostly in Si, Ge and GaN, by 0.13 eV on average (10% of the gap), while HISS's and r²SCAN's failed it. HSE06's differences within a host missed by 0.14 eV, nearly their own mean size, its only three in oxides were about 0.4 eV too shallow, and no gate oxide or silicon nitride was checked."], "members": [{"member": "(+1/0)", "note": "It lies on site 2 of Ga's 2 kinds (6 O at a mean 2.00 Å in the crystal). 0 is never the stable charge. Its own record has further notes.", "HSE06": 2.61, "DD-r²SCAN": 3.19, "HISS": 3.29, "r²SCAN": 1.56}, {"member": "(0/-1)", "note": "It lies on site 2 of Ga's 2 kinds (6 O at a mean 2.00 Å in the crystal). 0 is never the stable charge. Its own record has further notes.", "HSE06": 2.2, "DD-r²SCAN": 2.9, "HISS": 2.73, "r²SCAN": 1.44}], "agreement": {"margin": 0.03, "all methods": {"on_each_member's_sign": {"agree": 2, "disagree": 0}, "on_each_pair's_order": {"disagree": 0}}, "DD-r²SCAN against HSE06": {"on_each_member's_sign": {"agree": 2, "disagree": 0}, "on_each_pair's_order": {"disagree": 0}, "mean_difference": 0.64, "mean_absolute_difference_as_percent_of_the_mean_size": 26.6, "mean_absolute_difference_in_changes_between_members_as_percent_of_their_mean_size": 29.3}, "HISS against HSE06": {"on_each_member's_sign": {"agree": 2, "disagree": 0}, "on_each_pair's_order": {"disagree": 0}, "mean_difference": 0.605, "mean_absolute_difference_as_percent_of_the_mean_size": 25.2, "mean_absolute_difference_in_changes_between_members_as_percent_of_their_mean_size": 36.6}, "r²SCAN against HSE06": {"on_each_member's_sign": {"agree": 2, "disagree": 0}, "on_each_pair's_order": {"disagree": 0}, "mean_difference": -0.905, "mean_absolute_difference_as_percent_of_the_mean_size": 37.6, "mean_absolute_difference_in_changes_between_members_as_percent_of_their_mean_size": 70.7}}}, {"quantity": "the mean of the two charges' relaxation energies, in eV", "methods_and_checks": ["DFT, in supercells of 120 to 224 sites, with the screened hybrid HSE06, r²SCAN with 1/ε∞ of exact exchange (DD-r²SCAN), the middle-range hybrid HISS and plain r²SCAN. Each has its own band edges and its own curves, along the line between the two charges' minima. A small v is a vacancy. These missed their lab check: 20 in HSE06, mostly in GaN, were too large by 0.17 eV on average (53% of their mean), as an offset and not a factor, though changes within a host were good to 28%."], "members": [{"member": "(+1/0)", "note": "It lies on site 2 of Ga's 2 kinds (6 O at a mean 2.00 Å in the crystal). 0 is never the stable charge. Its own record has further notes. HSE06's, DD-r²SCAN's, HISS's and r²SCAN's rest on an extended curve.", "HSE06": 3.06, "DD-r²SCAN": 3.43, "HISS": 3.74}, {"member": "(0/-1)", "note": "It lies on site 2 of Ga's 2 kinds (6 O at a mean 2.00 Å in the crystal). 0 is never the stable charge. Its own record has further notes.", "HSE06": 1.63, "DD-r²SCAN": 1.71, "HISS": 1.78, "r²SCAN": 1.38}]}, {"quantity": "the classical barrier to capturing an electron, in eV, where the level is in the gap and the curves give one under 2.5", "methods_and_checks": ["DFT, in supercells of 120 to 224 sites, with the screened hybrid HSE06, r²SCAN with 1/ε∞ of exact exchange (DD-r²SCAN), the middle-range hybrid HISS and plain r²SCAN. Each has its own band edges and its own curves, along the line between the two charges' minima. A small v is a vacancy. These missed their lab check: half of 16 in HSE06 were 0.12 to 2.3 eV where the measured activation energy is under 0.09, so a high one doesn't show that the real capture is slow."], "members": [{"member": "(+1/0)", "note": "It lies on site 2 of Ga's 2 kinds (6 O at a mean 2.00 Å in the crystal). 0 is never the stable charge. Its own record has further notes. DD-r²SCAN's rests on an extended curve."}, {"member": "(0/-1)", "note": "It lies on site 2 of Ga's 2 kinds (6 O at a mean 2.00 Å in the crystal). 0 is never the stable charge. Its own record has further notes.", "HSE06": 0.01, "DD-r²SCAN": 0.07, "HISS": 0.05, "r²SCAN": 0.0}]}, {"quantity": "the classical barrier to capturing a hole, in eV, where the level is in the gap and the curves give one under 2.5", "methods_and_checks": ["DFT, in supercells of 120 to 224 sites, with the screened hybrid HSE06, r²SCAN with 1/ε∞ of exact exchange (DD-r²SCAN), the middle-range hybrid HISS and plain r²SCAN. Each has its own band edges and its own curves, along the line between the two charges' minima. A small v is a vacancy. These missed their lab check: half of 16 in HSE06 were 0.12 to 2.3 eV where the measured activation energy is under 0.09, so a high one doesn't show that the real capture is slow."], "members": [{"member": "(+1/0)", "note": "It lies on site 2 of Ga's 2 kinds (6 O at a mean 2.00 Å in the crystal). 0 is never the stable charge. Its own record has further notes.", "HSE06": 0.01, "DD-r²SCAN": 0.09, "HISS": 0.04, "r²SCAN": 0.01}, {"member": "(0/-1)", "note": "It lies on site 2 of Ga's 2 kinds (6 O at a mean 2.00 Å in the crystal). 0 is never the stable charge. Its own record has further notes. HSE06's, DD-r²SCAN's, HISS's and r²SCAN's rest on an extended curve.", "r²SCAN": 0.01}]}]}